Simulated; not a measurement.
{"property": "capture of carriers at a defect's level", "host": "Hf₀.₅Zr₀.₅O₂ in hafnia's polar orthorhombic form, with Hf and Zr in alternate (001) planes", "formula": "HfZrO4", "space_group": "Pc", "defect": "Si on a site of Hf next to a vacancy of Hf", "symbol": "Si_Hf–v_Hf", "level": "(-2/-3)", "method": "Every value is calculated by DFT, and not measured, in our plane-wave PAW DFT code. Each is under its method's name: the screened hybrid HSE06; DD-r²SCAN, which is r²SCAN with a share of 1/ε∞ = 0.205 of unscreened exact exchange; the middle-range hybrid HISS; or plain r²SCAN, whose gap is too narrow. The cell has 144 sites, on r²SCAN's lattice, with one mean-value k-point and smooth cutoffs centred on 510 eV (HSE06 and HISS) and 540 eV (DD-r²SCAN and r²SCAN). Each charge's start came from a search of many sites, shapes and spins in r²SCAN and HSE06, on an earlier build. HSE06 relaxed those starts. To find two states that a downhill path joins, one charge's structure is then given the other charge and relaxed. Each method relaxed both states at those spins, and followed each along the line through the minima, with closed shells kept unpolarised. Lower electronic states were searched for at both minima's structures, and not at the other points. The points take a looser SCF tolerance than the default, which moved a test's energy by under 0.2 meV. Where the carrier leaves its orbital on the defect, the difference of the two curves is extended as a straight line. Levels have Kumagai and Oba's correction (Phys. Rev. B 89, 195205), and count from that method's own band edges. The ions beyond the cell are added, as a second vibration that a point charge displaces, to the relaxation energies, Huang–Rhys factors, light, barriers and cross-sections. Cross-sections follow Alkauskas, Yan and Van de Walle (Phys. Rev. B 90, 075202), on each method's anharmonic curves. All take HSE06's electron–phonon coupling with the bands within 26 meV of the edge, uncorrected for the cell's charge, and a point charge's Sommerfeld factor at HSE06's harmonic mean mass. That analysis is by our own code. There is no spin–orbit coupling, dispersion term, vibrational entropy or narrowing of the gap by vibrations.", "lab_check": {"result": "This kind missed most of the marks that were set before it was compared with measurements. Only its levels passed. The figures are HSE06's, mostly for Si, Ge and GaN, and no gate oxide or silicon nitride was checked.", "levels": "Passed in HSE06 and DD-r²SCAN, and missed in the other two. 55 of 57 were found, and missed by 0.13 eV on average (10% of the gap), and by up to 0.67. DD-r²SCAN's missed by 0.13, HISS's by 0.18 and r²SCAN's by 0.28. Differences within a host missed by 0.14 eV, which is 90% of their mean size, though those over 0.2 eV had the right sign in 93% of pairs. The only three in oxides (Ga₂O₃ and ZnO) were all about 0.4 eV too shallow (34 to 71% of their depth). HSE06's gaps of GaN and AlN are 8% too narrow, and the other hybrids' 5 to 16% too wide. Oxides' gaps may be further off.", "relaxation_energies": "Missed. 20 were too large by 0.17 eV on average (53% of the measured mean), as an offset and not a factor, and the other hybrids' were larger still. In GaN about 0.07 eV of that comes from how the measured ones are defined. Changes within a host were good to 28%, and those over 0.1 eV had the right sign in 96% of pairs. Ten phonon energies were 37% too low, largely as they leave out the ions beyond the cell.", "light": "Missed. All 16 energies were too low, by 0.45 eV on average (17%; DD-r²SCAN's missed by 12% and HISS's by 11%) and by up to 1.3 in ZnO, though changes over 0.2 eV within a host all had the right sign. Ten widths in GaN were within 11% on average, but their order was unreliable.", "cross_sections": "Missed badly. 30 of 44 got a value. The 16 that release under three times their relaxation energy were off by a median factor of 10, and by up to 10⁵. The other 14 were off by a median factor of about 6,000, and by up to 10¹⁰ or more, nearly all too low, as were all 7 at attractive centres.", "barriers": "Missed. The cross-sections' own had a value for only 11, which missed by 0.02 eV on average, or as much as their size. Of the 16 classical barriers on the curves, 8 were under 0.1 eV, and the rest were 0.12 to 2.3 eV. So a high barrier or a small cross-section here doesn't show that the real capture is slow."}, "known_error": "A random sample, of 69 levels of 25 defects, was repeated in HSE06 in a cell about twice as large, at one k-point. In gaps over 2 eV the levels moved by 0.3% of the gap on average, the relaxation energies by 1.5% of their mean and the barriers by 5% of theirs. In narrower gaps those were 1.3%, 7% and 27%, the last mostly in a few cases. Cross-sections typically moved under twofold, but at worst by over 10⁵ (in Ge). By the later, fuller set of those repeats, about one in nine distances between the minima, and one in seven Huang–Rhys factors, moved by 10% or more. Searching 26 crossings in all coordinates changed their barriers by about 20% of their mean, and lowered 5 by over 0.1 eV. In a small cell, VASP's HSE06 repeated 172 sums of the two relaxation energies to 0.3% of their mean in the wider gaps, and to 0.5% in the narrower. In one more it ended in another electronic state, and was 55% higher. A barrier that rests on an extended curve is rough. Searching 61 defects again, with three times the random moves, found a lower state at 7 of their 183 stable charges (4%).", "definitions": "Q is the mass-weighted distance along the straight line from the higher charge's minimum (x = 0) to the lower's (x = 1). A charge's relaxation energy is its energy at the other's structure above its own minimum. Its phonon energy is from the cell's curvature along Q about that minimum, and its Huang–Rhys factor counts the phonons in its relaxation. A barrier on the curves is the least classical energy at which the two states meet, with the carrier at its band's edge. Tunnelling or a crossing off the line can make a real activation energy far lower, and a repulsive centre's field adds to it. Marcus's is (released − λ)²/4λ, for the mean relaxation energy λ, where the two are within twofold. A capture is inverted if it releases more than the final charge's relaxation energy. Light's energies are vertical ones, between the level and that band's edge. They're given where they lie in the gap and both charges keep the carrier on the defect, and don't show that it glows. A width is at half height, for a Gaussian. It takes one vibration along the line for all those in the cell, and so is narrower than they would give wherever soft and stiff ones both take part. A cross-section is for direct capture by many phonons alone, into one final structure, and is the coefficient over √(3kT/m), with the density-of-states mass. It leaves out capture through excited or hydrogen-like states, other vibrations, Auger capture and light, so a real one can be far larger. The carrier is taken to be in its band, though many oxides trap holes by themselves. A host's atom between the sites, with an empty site beside it, has sometimes just swung aside by about 1 Å, with its bonds whole. A small v is a vacancy.", "notes_with_values_in_HSE06_unless_they_name_another_method": ["In this host HSE06 traps a hole with no defect, about 0.35 eV from its band's edge. So a defect binds one only by as much as its level is deeper than that.", "Some of these results are doubtful; see the notes after them."], "band_gap_eV": {"HSE06": 5.62, "DD-r²SCAN": 6.33, "HISS": 6.49, "r²SCAN": 4.47}, "level_above_valence_band_eV": {"HSE06": 1.76, "DD-r²SCAN": 1.87, "HISS": 2.23, "r²SCAN": 0.74}, "distance_between_the_minima_u½Å": {"HSE06": 4.73, "DD-r²SCAN": 4.92, "HISS": 5.06, "r²SCAN": 4.63}, "longest_move_of_an_atom_Å": {"HSE06": 0.67, "DD-r²SCAN": 0.7, "HISS": 0.74, "r²SCAN": 0.63}, "part_of_each_relaxation_energy_from_ions_beyond_the_cell_eV": 0.29, "states": [{"charge": -2, "net_spin_μB": 0, "structure_in_HSE06": "One Si lies between the sites, with 4 O at 1.59 to 1.71 Å and 1 Zr at 2.83 Å. A 7-fold site of Hf is empty, 2.07 Å from the Si. A 7-fold site of Hf is empty, 1.98 Å from the Si. The two empty sites are 3.77 Å apart. Of the host's other atoms, these have drawn together: O–O from 2.72 to 1.46 Å.", "relaxation_energy_eV": {"HSE06": 2.51, "DD-r²SCAN": 2.6, "HISS": 3.35, "r²SCAN": 1.26}, "phonon_energy_meV": {"HSE06": 69, "DD-r²SCAN": 69, "HISS": 76, "r²SCAN": 61}, "Huang_Rhys_factor": {"HSE06": 36.0, "DD-r²SCAN": 37.0, "HISS": 44.0, "r²SCAN": 19.0}}, {"charge": -3, "net_spin_μB": 1, "structure_in_HSE06": "One Si lies between the sites, with 4 O at 1.59 to 1.71 Å and 1 Zr at 2.83 Å. A 7-fold site of Hf is empty, 2.06 Å from the Si. A 7-fold site of Hf is empty, 1.99 Å from the Si. The two empty sites are 3.77 Å apart.", "relaxation_is_a_rough_one_from_an_extended_curve_in": "HSE06, DD-r²SCAN, HISS and r²SCAN", "relaxation_energy_eV": {"HSE06": 4.25, "DD-r²SCAN": 4.39, "HISS": 4.83, "r²SCAN": 3.87}, "phonon_energy_meV": {"HSE06": 25, "DD-r²SCAN": 26, "HISS": 27, "r²SCAN": 25}, "Huang_Rhys_factor": {"HSE06": 160.0, "DD-r²SCAN": 160.0, "HISS": 170.0, "r²SCAN": 150.0}}], "electron_capture": {"reaction": "Si_Hf–v_Hf(-2) + e⁻ → Si_Hf–v_Hf(-3)", "centre": "repulsive", "energy_released_eV": {"HSE06": 3.86, "DD-r²SCAN": 4.46, "HISS": 4.27, "r²SCAN": 3.72}, "barrier_rests_on_an_extended_curve_in": "HSE06, DD-r²SCAN, HISS and r²SCAN", "barrier_on_the_curves_eV": {"HSE06": 0.01, "DD-r²SCAN": 0.0, "HISS": 0.02, "r²SCAN": 0.0}, "Marcus's_barrier_eV": {"HSE06": 0.02, "DD-r²SCAN": 0.07, "HISS": 0.0}, "no_cross_section": "No usable electron–phonon coupling was obtained."}, "hole_capture": {"reaction": "Si_Hf–v_Hf(-3) + h⁺ → Si_Hf–v_Hf(-2)", "centre": "attractive", "energy_released_eV": {"HSE06": 1.76, "DD-r²SCAN": 1.87, "HISS": 2.23, "r²SCAN": 0.74}, "Marcus's_barrier_eV": {"HSE06": 0.2, "DD-r²SCAN": 0.19, "HISS": 0.21}, "no_cross_section": "No usable electron–phonon coupling was obtained."}, "agreement_between_methods": {"the_level_lies": {"in the gap's lower half": "HSE06, DD-r²SCAN, HISS and r²SCAN"}, "the_lower_barrier_on_the_curves_is": {"the electron's": "HSE06, DD-r²SCAN, HISS and r²SCAN"}, "the_electron's_capture_is": {"not inverted": "HSE06, HISS and r²SCAN", "inverted": "DD-r²SCAN"}, "the_hole's_capture_is": {"not inverted": "HSE06, DD-r²SCAN, HISS and r²SCAN"}, "range_of_λ_among_the_hybrids_as_percent_of_its_mean": 19}, "atoms_in_HSE06": {"orbital_that_takes_the_carrier": "By Löwdin's projections at x = 0.5 and one k-point, which can make like atoms differ, it has 47% on O13 (mostly p) and 37% on O14 (mostly p), and 9% on the half of the atoms that is furthest from the defect.", "bonds_and_near_distances_that_change_most_Å_from_-2_to_-3": ["O13–O14 1.457 → 2.376", "O13–O4 5.024 → 4.391", "O13–O12 5.067 → 4.461", "O13–O1 3.397 → 2.795", "Zr1–O14 3.004 → 3.262", "Zr2–O14 2.383 → 2.180", "O14–Hf2 2.200 → 2.074", "Hf1–O14 2.267 → 2.144", "Hf2–O15 2.107 → 2.202"], "columns": "atom | place at x = 0, in Å from the defect's middle | move to x = 1, in Å | moments at x = 0 and 1, in μB | Bader charges likewise", "nearest_atoms": ["Si1 | -0.30 -0.34 0.18 | -0.01 0.01 0.00 | 0.00 0.00 | 3.28 3.28", "O1 | 0.77 0.30 -0.80 | -0.02 0.02 0.01 | 0.00 0.03 | -1.56 -1.55", "O2 | -1.75 -0.40 -0.61 | -0.01 0.01 0.00 | 0.00 0.00 | -1.55 -1.55", "O3 | -0.57 0.42 1.63 | -0.01 0.01 0.00 | 0.00 0.00 | -1.54 -1.54", "O4 | -0.14 -1.86 0.94 | -0.01 0.01 0.00 | 0.00 0.00 | -1.54 -1.54", "O5 | -2.71 2.56 1.23 | 0.00 0.01 -0.01 | 0.00 0.00 | -1.31 -1.31", "O6 | 2.72 -2.59 -1.47 | -0.02 -0.10 -0.02 | 0.00 0.01 | -1.34 -1.34", "O7 | 2.72 -2.64 1.24 | -0.01 -0.01 0.01 | 0.00 0.00 | -1.33 -1.33", "O8 | 0.08 3.01 -1.44 | 0.00 0.01 0.00 | 0.00 0.00 | -1.34 -1.35", "O9 | 2.08 -0.06 1.91 | -0.05 -0.05 0.09 | 0.00 0.00 | -1.30 -1.30", "O10 | 0.14 3.00 1.28 | 0.01 0.01 -0.01 | 0.00 0.00 | -1.33 -1.33", "O11 | -2.88 2.65 -1.47 | -0.01 0.02 0.00 | 0.00 0.00 | -1.31 -1.32", "O12 | -0.29 -2.39 -1.54 | 0.00 0.00 0.00 | 0.00 0.00 | -1.33 -1.33", "O13 | 4.15 -0.03 -0.91 | -0.64 -0.14 0.10 | 0.00 0.75 | -0.70 -0.84", "Zr1 | 3.83 -1.27 -2.72 | -0.06 0.03 0.05 | 0.00 0.01 | 2.73 2.73", "Hf1 | 4.08 1.77 0.07 | 0.05 -0.12 -0.10 | 0.00 0.00 | 2.73 2.75", "O14 | 5.56 0.33 -0.87 | 0.22 0.18 0.06 | 0.00 0.16 | -0.78 -1.30", "Hf2 | 6.78 -1.32 -0.07 | -0.05 0.13 -0.03 | 0.00 0.00 | 2.76 2.77", "Zr2 | 6.39 1.57 -2.73 | -0.01 -0.04 0.08 | 0.00 0.00 | 2.72 2.73", "O15 | 7.98 -2.52 1.17 | 0.00 0.03 -0.01 | 0.00 0.00 | -1.39 -1.39"]}, "curves_in_HSE06": {"columns": "x | Q in u½Å | the cell's energy in eV above its own minimum, of Si_Hf–v_Hf(-2) | of Si_Hf–v_Hf(-3). Brackets mark a point that the curve leaves out, as one charge's electrons are changing their state there or before it, and a dash one that wasn't obtained.", "points": ["-0.35 | -1.66 | 2.664 | –", "-0.28 | -1.32 | 1.452 | –", "-0.20 | -0.94 | 0.631 | –", "-0.14 | -0.64 | 0.265 | (4.287)", "0.00 | 0.00 | 0.000 | (3.820)", "0.17 | 0.79 | 0.243 | 2.400", "0.33 | 1.58 | 0.749 | 1.266", "0.50 | 2.36 | 1.295 | 0.588", "0.67 | 3.15 | 1.743 | 0.221", "0.83 | 3.94 | 2.039 | 0.048", "1.00 | 4.73 | 2.225 | 0.000", "1.28 | 6.04 | 2.460 | 0.116", "1.63 | 7.69 | (2.958) | 0.635", "1.91 | 9.01 | – | 1.424", "2.19 | 10.37 | – | 2.606"]}, "host_crystal": {"primitive_cell_Å": ["0.0000 5.0511 0.0000", "-0.0077 0.0000 5.0781", "5.2654 0.0000 -0.0080"], "supercell_matrix": [[-2, 1, -1], [1, -2, -1], [-1, -2, 1]], "nearest_image_Å": 12.5, "means_over_directions_in_r²SCAN": {"optical_permittivity": 4.88, "static_permittivity": 23.6, "mean_longitudinal_optical_phonon_meV": 83}, "masses_of_one_band_and_valley_in_HSE06": {"electron": {"density_of_states": 1.8, "harmonic_mean": 1.8}, "hole": {"density_of_states": 2.5, "harmonic_mean": 1.7}}}, "notes_on_the_results": {"notes_with_values_in_HSE06_unless_they_name_another_method": ["This Si_Hf–v_Hf(-2) lies 0.39 eV above the lowest that was found at that charge, and so is metastable. The level between the two charges' lowest states is at 2.15 eV from the valence band's edge.", "In Si_Hf–v_Hf(-2), Si has left its site.", "At the other charge's structure Si_Hf–v_Hf(-2) has a lower electronic state than the one whose values are given: by 0.92 eV in HSE06 (net spin 2 μB), 1.16 eV in DD-r²SCAN (net spin 2 μB), 1.51 eV in HISS (net spin 2 μB) and 0.53 eV in r²SCAN (net spin 2 μB).", "In Si_Hf–v_Hf(-3), Si has left its site.", "Si_Hf–v_Hf(-3) is never the lowest charge (a negative U), by at least 0.31 eV: -2 and -4 are equal at 1.84 eV from the valence band's edge.", "In HSE06, DD-r²SCAN, HISS and r²SCAN an atom moves by over 0.6 Å, so one straight vibration describes the change only roughly."]}, "run_times": ["HSE06 relaxation and search for lower electronic states in our DFT code, 4 runs (143 atoms): 29 to 50 s each on one H100.", "HSE06 in our DFT code: both charges' relaxations, the points of both curves, and the searches for lower electronic states (143 atoms): 257 s on one H100.", "HSE06 relaxation of the perfect supercell, and band edges in the primitive cell, in our DFT code (144 atoms): 24 s on one H200.", "DD-r²SCAN in our DFT code: both charges' relaxations, the points of both curves, and the searches for lower electronic states (143 atoms): 352 s on one H100.", "DD-r²SCAN relaxation of the perfect supercell, and band edges in the primitive cell, in our DFT code (144 atoms): 24 s on one H200.", "HISS in our DFT code: both charges' relaxations, the points of both curves, and the searches for lower electronic states (143 atoms): 387 s on one H100.", "HISS relaxation of the perfect supercell, and band edges in the primitive cell, in our DFT code (144 atoms): 34 s on one H200.", "r²SCAN in our DFT code: both charges' relaxations, the points of both curves, and the searches for lower electronic states (143 atoms): 1,119 s on 32 vCPUs (Intel Xeon 6975P-C).", "r²SCAN relaxation of the perfect supercell, and band edges in the primitive cell, in our DFT code (144 atoms): 17 s on 32 vCPUs (AMD EPYC)."]}